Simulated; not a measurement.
{"formula": "Tl2DyScS4", "space_group": "P2/m", "property": "relaxed structure and formation energy", "method": {"name": "r²SCAN", "program": "our DFT code", "known_error": "On compounds of trivalent lanthanides with 4f in the core in our tests, it missed measured volumes by 1.5% and five formation enthalpies by 0.1 eV per atom on average. Its competing phases and elements may have used any of our builds. Put on one zero, their energies agreed within 0.13 meV per atom in nine of ten, but about one magnetic run in fifty ended in another state."}, "notes": ["A learned potential took the relaxation's first steps, and DFT finished it. No distortion of lower symmetry was looked for, except any that an order of spins or orbitals brings, so the crystal may be unstable against one.", "The values with spin–orbit coupling rest on a further run, with no atom moved. All the others leave it out. In our tests on six compounds, our DFT code and VASP differed by 0.01 eV per atom on average in the coupling's effect on the formation energy.", "The hull is built from a list of measured and predicted phases of these elements, in the same method. Most of those were relaxed by a learned potential and then loosely by DFT, which in a few left the potential's cell as it was.", "A label such as Tl1 counts that element's sites, in the structure's order.", "Our list of phases has no other structure of this formula, so none was compared.", "Dy is calculated as trivalent, with its 4f electrons held in the core, so their moment and levels are left out. Its PAW file is pslibrary's, regenerated with an added f projector that was set by agreement with VASP.", "Holding 4f in the core leaves false steps in formation energy from one lanthanide to the next. The energy above the hull mostly cancels these steps. A frozen 4f shell overstates the lanthanides' contraction. In our r²SCAN tests against measured cells, insulators' volumes were typically 2% too large with Pr or Nd and 1 to 2% too small with Dy to Tm, against 0.5% too large with Y, La or Lu.", "The gap in r²SCAN is typically 20 to 30% too narrow, by our tests.", "With spin–orbit coupling a gap in r²SCAN is usually too narrow, so it needn't be nearer the real one than the gap without.", "Its values with spin–orbit coupling are our DFT code's without it, plus the changes that VASP finds in r²SCAN, since our DFT code can't add it with our PAW files that hold 4f electrons in the core."], "structure": {"cell": {"a": 6.762, "b": 3.906, "c": 7.818, "beta": 106.73}, "sites": [["Tl", "1a", 0, 0, 0], ["Tl", "1e", 0.5, 0.5, 0], ["Dy", "1f", 0, 0.5, 0.5], ["Sc", "1g", 0.5, 0, 0.5], ["S", "2m", 0.2436, 0, 0.6958], ["S", "2n", 0.2807, 0.5, 0.3091]], "relaxed_in": "r²SCAN", "before_relaxation": {"source": "a calculated one from the Alexandria database", "space_group": "P2/m", "cell": {"a": 6.791, "b": 3.924, "c": 7.834, "beta": 106.77}, "sites": [["Tl", "1a", 0, 0, 0], ["Tl", "1e", 0.5, 0.5, 0], ["Dy", "1f", 0, 0.5, 0.5], ["Sc", "1g", 0.5, 0, 0.5], ["S", "2m", 0.2437, 0, 0.6956], ["S", "2n", 0.281, 0.5, 0.3093]]}}, "values": {"formation_energy_eV_per_atom": -1.652, "energy_above_hull_meV_per_atom": 12, "band_gap_eV": 1.23, "gap_is_direct": false, "least_direct_gap_eV": 1.56, "density_g_per_cm3": 6.25, "volume_Å3_per_atom": 24.72, "magnetic_order_without_4f_moments": "none", "formation_energy_with_spin_orbit_eV_per_atom": -1.619, "band_gap_with_spin_orbit_eV": 1.12, "least_direct_gap_with_spin_orbit_eV": 1.51, "dimensions_of_bonding": 3, "is_polar": false, "nearest_neighbours_Å": {"Sc–S": 2.62, "Dy–S": 2.72, "Tl–S": 3.18}, "neighbours": {"Tl1": "6 S at 3.26 Å [TlS₆ octahedron, angles 74 to 106°]", "Tl2": "6 S at 3.18 Å", "Dy": "6 S (4 at 2.72 and 2 at 2.73 Å) [DyS₆ octahedron, angles 84 to 96°]", "Sc": "6 S (2 at 2.62 and 4 at 2.64 Å) [ScS₆ octahedron, angles 85 to 95°]", "S1": "1 Sc at 2.62 Å, 2 Dy at 2.72 Å and 3 Tl (2 at 3.18 and 1 at 3.26 Å)", "S2": "2 Sc at 2.64 Å, 1 Dy at 2.73 Å and 3 Tl (1 at 3.18 and 2 at 3.26 Å)"}, "shortest_distances_of_other_pairs_Å": {"Tl–Tl": 3.9, "Dy–Sc": 3.9, "Dy–Dy": 3.91, "Sc–Sc": 3.91}, "lowest_mixture_of_other_formulas": [{"formula": "TlDyS2", "space_group": "R-3m", "share_of_atoms": 0.5, "formation_energy_eV_per_atom": -1.734, "structure_is_from": "the Materials Project"}, {"formula": "TlScS2", "space_group": "P6_3/mmc", "share_of_atoms": 0.5, "formation_energy_eV_per_atom": -1.594, "structure_is_from": "the Materials Project"}], "energy_above_that_mixture_meV_per_atom": 12}, "notes_on_the_results": {"notes": ["Through its 6 S, Tl1 shares edges with 6 Tl, 4 Dy and 2 Sc, and corners with 6 Sc. Through its 6 S, Tl2 shares edges with 6 Tl, 2 Dy and 4 Sc, and corners with 6 Dy. Through its 6 S, Dy shares edges with 6 Tl, 2 Dy and 4 Sc, and corners with 6 Tl. Through its 6 S, Sc shares edges with 6 Tl, 4 Dy and 2 Sc, and corners with 6 Tl.", "The formation energy is relative to hcp Tl, hcp Dy (taken without spin, though weak 5d moments would lower that metal by about 20 meV per atom in r²SCAN with 4f frozen), hcp Sc (ferromagnetic in r²SCAN, unlike the real metal; the moments lower that metal by about 40 meV per Sc atom) and orthorhombic S₈.", "No moments survive from a start with parallel spins.", "The band gap is indirect, from the zone-boundary point k = (0, 0, 0.5) to the zone-boundary point k = (0.5, 0.5, −0.5). The least direct gap lies at the zone-boundary point k = (0, 0, 0.5). Here k is in the reciprocal axes of the conventional cell.", "In VASP's r²SCAN, the gap with spin–orbit coupling is 1.13 eV, against 1.24 eV without it. Its band edges weren't searched for again with spin–orbit coupling, so its gap with that may be too wide."]}, "run_times": {"relaxation_and_ground_state": ["The learned potential PET-OMat, first guess at the structure, which DFT may not use (8 atoms): 12 s on 4 vCPUs (AMD EPYC).", "Our DFT code, r²SCAN single point (8 atoms, 50 k-points, spin-polarised): 17 s on 4 vCPUs (Intel Xeon).", "Our DFT code, r²SCAN relaxation (8 atoms, 50 k-points, 6 steps): 14 s on 4 vCPUs (Intel Xeon).", "Our DFT code, r²SCAN relaxation (8 atoms, 200 k-points, 5 steps): 13 s on 16 vCPUs (Intel Xeon).", "Our DFT code, r²SCAN single point with band energies, 2 runs (8 atoms, 50 k-points): 10 s (bands at 21 k-points) and 17 s (bands at 117 k-points) on 4 vCPUs (Intel Xeon)."]}}